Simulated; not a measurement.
{"formula": "RbPbMgCl6", "space_group": "P-31c", "property": "electric field gradients and quadrupole couplings", "method": {"name": "r²SCAN+rVV10", "program": "dft", "known_error": "In our tests on 74 crystals, none a known magnet or with a U, 83 quadrupole couplings lay typically 10% from the measured ones, but small ones can be far off, and in four salts with nearly degenerate d orbitals Fe's Mössbauer splittings were mostly 1.6 to 3 times too large."}, "notes": ["The gradients are for atoms at rest. Vzz is the tensor's principal value of largest size. A coupling is the size of eQVzz/h, for the isotope's tabulated quadrupole moment Q (Stone, IAEA, INDC(NDS)-0833, 2021).", "Spin–orbit coupling is left out, which can move the gradients at and beside Pb. In our tests it moved some heavy elements' by next to nothing, and Bi's in Bi₂Se₃ by over half.", "We haven't compared a gradient at Pb with measurement, so the known error doesn't cover it.", "The gradients are those of the magnetic state, whose order, uneven filling of the orbitals or slight distortion can give a site a gradient or an asymmetry that the structure's symmetry forbids. Where it makes a site's atoms differ, the largest is given. An NQR line leaves out the hyperfine field of that order, which would split it.", "The remaining notes are on the crystal's structure and ground state.", "r²SCAN+rVV10 can choose the wrong magnetic order, or give one to a crystal that really has none."], "caution": "The crystal's structure or ground state is in some doubt; see the notes after the results.", "values": {"sites": {"Rb": {"Vzz_1e21_V_per_m2": -1.8, "asymmetry": 0.02, "isotope": "87Rb", "quadrupole_coupling_size_MHz": 5.8, "highest_NQR_line_MHz": 2.9}, "Pb": {"Vzz_1e21_V_per_m2": 2.66, "asymmetry": 0.0}, "Mg": {"Vzz_1e21_V_per_m2": -0.134, "asymmetry": 0.0, "isotope": "25Mg", "quadrupole_coupling_size_MHz": 0.642, "highest_NQR_line_MHz": 0.193}, "Cl": {"Vzz_1e21_V_per_m2": 9.97, "asymmetry": 0.72, "Vzz_axis": "towards a neighbouring Pb", "isotope": "35Cl", "quadrupole_coupling_size_MHz": 19.7, "highest_NQR_line_MHz": 10.7}}}, "structure": {"cell": {"a": 6.768, "c": 14.081}, "sites": [["Rb", "2b", 0, 0, 0], ["Pb", "2c", "1/3", "2/3", 0.25], ["Mg", "2d", "2/3", "1/3", 0.25], ["Cl", "12i", 0.0227, 0.384, 0.6438]], "relaxed_in": "r²SCAN+rVV10", "starting_structure": "a calculated one from the Alexandria database"}, "ground_state": {"method": "r²SCAN+rVV10", "program": "dft", "energy_above_hull_meV_per_atom": 90, "magnetic_order": "antiferromagnetic", "kind_of_order_is_decided_in_this_method": false}, "notes_on_the_results": {"notes": ["By Löwdin's projections, Cl's p orbital along the axis of Vzz holds 1.71 electrons, and the two across it 1.93 each on average. These counts move charge from anions to cations, so they compare only between sites with like neighbours, and to about 0.03 electron. In our tests such counts followed large changes of a gradient, but not always those of about 10%.", "The remaining notes are on the crystal's structure and ground state.", "The magnetic order is undecided, since the lowest states are too close to rank with confidence.", "The gap depends on the order: in r²SCAN+rVV10 and on the same k-points, another state, with a net moment of 1.0 μB per formula unit, has a gap that is 0.16 eV narrower.", "The ground state's band edges weren't searched for again with spin–orbit coupling, so its gap with that may be too wide.", "In r²SCAN+rVV10, a gap as narrow as this crystal's is often half the real one, or less.", "By the formula's charges, its Pb has a partly filled s shell, so in the real crystal those ions may split into two valences, and have no moments. In our tests the lowest forms of BaBiO₃, SrBiO₃ and BiO₂ had two Bi sites and no moments."]}, "run_times": {"this_property": ["r²SCAN+rVV10 single point with electric field gradients (36 atoms, 54 k-points, spin-polarised): 58 s on 16 vCPUs (AMD EPYC).", "r²SCAN+rVV10 single point (36 atoms, 54 k-points, spin-polarised): 1.8 min on 16 vCPUs (Intel Xeon).", "Together these used 44 vCPU-minutes."]}}